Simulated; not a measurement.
{"formula": "CsBiMgSe3", "space_group": "P2_1/m", "property": "refractive index and optical absorption", "method": {"name": "r²SCAN with spin–orbit coupling, by independent particles, with the shift that would give HSE06's gap without the coupling, and without excitons, local fields or phonons", "program": "dft", "known_error": "In our tests it missed 15 measured gaps of compounds of Tl, Pb or Bi by 0.4 eV on average, mostly too low, and eight refractive indices were 4% too high."}, "notes": ["Each transition is smeared by 0.1 eV, which limits how well an onset is placed.", "The remaining notes are on the crystal's structure and ground state.", "Without spin–orbit coupling, the gap in r²SCAN+rVV10 of a compound of Pb, Bi or Po can be far wider than the real one, as it is in PbTe and Bi₂Te₃.", "With spin–orbit coupling a gap in r²SCAN+rVV10 is usually too narrow, so it needn't be nearer the real one than the gap without."], "caution": "Some of these results are doubtful; see the notes after them.", "structure": {"cell": {"a": 9.702, "b": 4.304, "c": 10.251, "beta": 109.24}, "sites": [["Cs", "2e", 0.2091, 0.25, 0.2423], ["Bi", "2e", 0.6663, 0.25, 0.1252], ["Mg", "2e", 0.0891, 0.25, 0.6124], ["Se", "2e", 0.1247, 0.25, 0.8707], ["Se", "2e", 0.5339, 0.25, 0.8423], ["Se", "2e", 0.8117, 0.25, 0.4643]], "relaxed_in": "r²SCAN+rVV10", "starting_structure": "a calculated one from the Alexandria database"}, "values": {"refractive_index_at_long_wavelengths": 2.64, "electronic_permittivity": 6.95, "refractive_index_at_589_nm": 3.45, "refractive_index_at_589_nm_by_polarisation": {"at 8° from c": 2.82, "nearly perpendicular to the bc plane": 3.44, "along b": 4.01}, "birefringence_at_long_wavelengths": 0.345, "birefringence_at_589_nm": 1.19, "abbe_number": null, "onset_of_direct_absorption_at_1_per_μm_eV": 1.89, "onset_above_band_gap_eV": 0.23, "onset_of_direct_absorption_at_10_per_μm_eV": 2.11, "direct_absorption_at_589_nm_per_μm": 9.4, "efficiency_of_an_ideal_solar_cell_0.5_μm_thick_by_direct_absorption_percent": 21.0}, "ground_state": {"method": "r²SCAN+rVV10", "program": "dft", "energy_above_hull_meV_per_atom": 24, "magnetic_order": "none"}, "notes_on_the_results": {"notes": ["Every transition is moved up by 0.31 eV, which without the coupling would make the least direct gap 2.50 eV, as in HSE06. The coupling narrows r²SCAN's least direct gap by 0.60 eV, to 1.58 eV, which the shift makes 1.89 eV. It narrows r²SCAN's band gap by 0.58 eV, and the same change turns the 2.24 eV in HSE06 into 1.66 eV.", "The absorption at 589 nm is rough: near that height above the edge, a sum on this k-mesh without the coupling is up to 40% off the converged absorption. The absorption that is given below without the coupling is the converged one.", "Some polarisation reaches 1 per μm at 1.89 eV, and at 2.04 eV all of them do, a spread of 0.14 eV. The first polarisation lies along b and the last along c, 90° apart.", "Up to 9 eV, the mean ε₂, smoothed by 0.1 eV, has 5 peaks, of which the lowest in energy and the most prominent are 4.8 at 2.3 eV, 8.1 at 3.2 eV, 8.2 at 4.0 eV and 8.1 at 4.8 eV.", "Light of 589 nm lies above the direct gap, so the index there is the real part of a complex one, which we haven't tested and which can change fast with the wavelength. The mean index doesn't rise from 656 nm to 486, where it is 3.21 and 2.97, so it has no Abbe number.", "Sunlight (AM1.5G) offers 23.7 mA/cm² above the band gap of 1.66 eV, of which a film 500 nm thick on a mirror, with no reflection at its front, absorbs 16.8 by direct transitions. With only the radiative loss of a perfect absorber with that gap, a film's efficiency would be 21.0%.", "Without the coupling, by the same functional and shift, absorption would reach 1 per μm at 2.54 eV, which is 0.30 eV above its band gap of 2.24 eV; the spread between polarisations would be 0.40 eV; the index at 589 nm would be 2.85; a film's efficiency would be 10.1%."]}, "run_times": {"this_property": ["r²SCAN single point, 2 runs (12 atoms): 13 s (24 k-points) and 28 s (100 k-points) on 4 vCPUs (Intel Xeon).", "r²SCAN single point with band energies, 2 runs (12 atoms, 24 k-points): 6 s (bands at 66 k-points) and 10 s (bands at 43 k-points) on 16 vCPUs.", "r²SCAN single point with band energies (12 atoms, 24 k-points, bands at 26 k-points): 24 s on 4 vCPUs (Intel Xeon).", "HSE06 single point with band energies (12 atoms, 30 k-points, bands at 7 k-points): 56 s on 16 vCPUs (Intel Xeon).", "r²SCAN+SOC single point with band energies (12 atoms, 24 k-points, with a search for the band edges over many further k-points): 38 s on 16 vCPUs (Intel Xeon).", "r²SCAN+SOC single point with independent-particle optics (12 atoms, 72 k-points, 576-point k-mesh for the optics, 304 bands): 13 min on 16 vCPUs (Intel Xeon).", "r²SCAN single point with independent-particle optics (12 atoms, 72 k-points, 576-point k-mesh for the optics, 152 bands): 2.0 min on 16 vCPUs (Intel Xeon).", "r²SCAN single point with independent-particle optics (12 atoms, 48 k-points, 152 bands, k·p interpolation between the k-points): 2.1 min on 4 vCPUs (Intel Xeon).", "Together these used 4.7 vCPU-hours."]}}